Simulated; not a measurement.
{"formula": "SrHfO3", "space_group": "Pnma", "property": "point defect", "of": {"defect": "Li on Sr's site"}, "method": {"name": "HSE06 supercell at one k-point, with the atoms relaxed from where r²SCAN left them after a search in PBEsol, and corrected for its size, with r²SCAN's changes of energy in a larger supercell of 200 atoms", "program": "VASP 6.6.1, with our DFT code for the band gap and the permittivities, and pydefect 0.10.1 for the correction", "known_error": "Only two deep acceptors' levels were checked, which were 0.06 and 0.13 eV deeper than measured; it binds localised holes less deeply than our study in r²SCAN, by up to 2 eV in the widest gaps; those tests had no larger supercell and no relaxation in the hybrid."}, "notes": ["Charges from +1 to −1 were calculated, in a supercell of 80 atoms whose images lie 11.5 Å apart. There, at one mean-value k-point, away from Γ, VASP relaxed 19 defect structures with PBEsol, and then, with r²SCAN, the best at each charge that the defect held. A relaxation stops, often at its first step in the second functional, once it is predicted to gain under 4 meV more in the first or 8 meV in the second, and that gain is counted. One that runs out of steps may have up to 50 meV left. The size correction (after Kumagai and Oba) uses a static permittivity of 27 to 31 by axis.", "This Li has no valence electron left to give once the defect's charge is −1, so at +1 the further holes are on the host's atoms. Only the nearest neighbours are listed, so longer bonds may be left out.", "The remaining notes are on the crystal's structure and ground state.", "The gap in r²SCAN is typically 20 to 30% too narrow, by our tests.", "With spin–orbit coupling a gap in r²SCAN is usually too narrow, so it needn't be nearer the real one than the gap without."], "caution": "Some of these results are doubtful; see the notes after them.", "values": {"host_band_gap_eV": 5.86, "stable_charges": [1, -1], "further_charges_may_be_stable": true, "transition_levels": [{"charges": "+1/-1", "above_valence_band_eV": 0.79, "below_conduction_band_eV": 5.07}]}, "structure": {"cell": {"a": 5.798, "b": 8.164, "c": 5.768}, "sites": [["Sr", "4c", 0.0264, 0.25, 0.4943], ["Hf", "4a", 0, 0, 0], ["O", "4c", 0.4849, 0.25, 0.5694], ["O", "8d", 0.2176, 0.5365, 0.7175]], "relaxed_in": "r²SCAN", "starting_structure": "a calculated one from the Materials Project"}, "ground_state": {"method": "r²SCAN", "program": "our DFT code", "energy_above_hull_meV_per_atom": 0, "magnetic_order": "none"}, "notes_on_the_results": {"notes": ["VASP then relaxed the perfect cell and three of the defect's structures in HSE06, on the same lattice. The perfect cell's atoms moved by up to 0.01 Å, which gained 0.00 eV, and the defect's structures were given the same moves beforehand. The valence-band top is the perfect cell's highest level, moved by r²SCAN's step from its k-point to the true top, and the gap of 5.9 eV is HSE06's by our DFT code. These values leave out spin–orbit coupling, which narrows the ground state's gap by 0.11 eV.", "With r²SCAN, VASP also relaxed the states that are stable or nearly so in a larger supercell, of 200 atoms whose images lie 15.3 Å apart, and corrected them likewise. That changed their energies by 0.00 eV at +1, +0.01 eV at 0 and 0.00 eV at −1. HSE06 wasn't run in that cell, and its energies at those charges are given the same changes.", "As the Fermi level rises through the gap, the defect's charge goes from +1 to −1. (+1/−1) lies 0.79 eV above the valence-band top and 5.07 eV below the conduction-band bottom. It takes more than one electron at once, but there the charge 0 lies 0.08 eV higher, so near that a negative U isn't shown.", "Counting from the valence-band top, the study from r²SCAN's energies, in the same gap, has (+1/0) unsettled at 0.39 eV; (0/−1) at 0.91 eV. That study's energy at a charge of 0 isn't plain r²SCAN's, whose self-interaction tends to spread a carrier. The trapped hole's energy is taken from its orbital, as calculated in the same structure without that carrier.", "At a charge of −1, it has 4 O at 2.11 to 2.34 Å, where Sr had 8 O at 2.53 to 2.89 Å (of which 5 O are now 3.37 to 3.81 Å away), and lies 1.0 Å off the site. At a charge of +1, it has 5 O at 2.03 to 3.02 Å, where Sr had 8 O at 2.53 to 2.89 Å (of which 4 O are now 3.25 to 3.72 Å away), and lies 0.8 Å off the site, and one O atom has moved 1.4 Å off its site, and two O have formed a bond of 1.50 Å.", "The defect's own relaxation in HSE06 gained 0.03 eV at +1, 0.02 eV at 0 and 0.01 eV at −1. With self-interaction taken out, the study in r²SCAN traps a hole 0.91 eV from the valence-band top, at a charge of 0. Methods can differ by half an eV or more on such a carrier, even on one structure.", "The following capture's numbers are only for information, and aren't settled, since one of its two states isn't counted as stable. At a charge of 0 the defect can capture an electron from the conduction-band bottom, which frees 5.15 eV. The atoms then move, by 4.2 amu^½ Å in mass-weighted distance, and give 1.28 eV to phonons, so the emission peaks at 3.88 eV. Of that relaxation, 0.37 eV is the correction for the cell's size, mostly for the ions' polarisation beyond it. The motion and its forces are only those within the cell. By the forces that set off that motion, the phonons' mean energy is 51 meV, and so the Huang–Rhys factor is 25. That makes the band 0.60 eV wide at half its height in the cold, and 0.69 eV at 300 K. The two states' parabolas cross 2.9 eV up, which is the classical barrier to capture without light. Any error in HSE06's gap passes into these energies. This capture is at the level (0/−1), 0.71 eV above the valence-band top and 5.15 eV below the conduction-band bottom. That isn't among the levels above, since the state at a charge of 0 misses being stable by 0.08 eV where it comes nearest. In that state, with one unpaired electron and 71% of the atoms' spin on one O, it has 3 O at 1.96 to 2.07 Å, where Sr had 8 O at 2.53 to 2.89 Å (of which 6 O are now 3.03 to 3.96 Å away), and lies 1.1 Å off the site.", "HSE06 often makes so wide a gap too narrow, by a few tenths of an eV or, in the widest, by over 2 eV, so levels may lie further from one edge or both than is given, and one just inside the true gap may be missed."]}, "run_times": {"this_property": ["Our DFT code, r²SCAN single point (20 atoms, 36 k-points): 7 s on 4 vCPUs (AMD EPYC 9R45).", "Our DFT code, HSE06 single point with band energies (20 atoms, 24 k-points, bands at 5 k-points): 2.0 min on 16 vCPUs (AMD EPYC).", "Our DFT code, r²SCAN single point with band energies (20 atoms, 64 k-points, bands at 4 k-points): 17 s on 4 vCPUs (AMD EPYC).", "Our DFT code, r²SCAN DFPT Γ-point phonons, permittivity and Born charges with their ground state (20 atoms, 36 k-points, further k-points of its own for the field's response): 66 s on 16 vCPUs (AMD EPYC).", "pydefect, finite-size charge corrections, 35 runs: 2 to 4 s each on 4 vCPUs, summing to 91 s.", "Its runs, timed or not, include those on the perfect crystal, and the semilocal search for the defect's structures."]}}